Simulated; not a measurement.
{"material": "amorphous Hf₆₀Al₄₀ oxynitride with 41% N", "family": "amorphous high-κ oxides", "design": {"base": "Al", "second": "Hf", "second_percent": 60, "third": null, "third_percent": 0, "fourth": null, "fourth_percent": 0, "nitrogen": 41}, "nominal_atomic_percent": {"Al": 16.04, "Hf": 24.06, "N": 24.56, "O": 35.34}, "method": "One cell of this glass, which learned potentials quenched from the melt and DFT then relaxed. One cell's values scatter about the glass's. Springs kept the hot anions from pairing. So fast a quench leaves more disorder than a real glass has, and the composition may really crystallise or unmix. VASP then calculated the cells in r²SCAN+rVV10 at one k-point, without spin. A cell counts as relaxed if no force is over 0.15 eV/Å. A learned potential proposes how the ions follow a strain or a field, and directions in which it slides are pinned. That can leave one cell's modulus a fifth too high. The moduli are Voigt's averages, an upper bound. Neighbours are counted within 1.32 times the cation's usual distance to its three nearest anions, and their means are over the cations. The mean bond length averages each kind of bond's median. The formation energy is from the elements' crystals and molecules, whose runs had their own cutoff and k-meshes, with no correction. The electrons' responses are plain r²SCAN's. The spectrum is of independent electrons on a finer mesh, with the empty bands raised by HSE06's shift. Tauc's line is fitted where α is 30,000 to 200,000 per cm, and no gap is given where it ends well below the cells' lowest transitions. The index is at 633 nm, from ε∞ in a finite field, with that spectrum's dispersion.", "check_against_measurements": {"summary": "Against measurements on dense films and bulk glasses of oxides and oxynitrides, this method's mean error, and its root-mean-square error in a change, were: density 1% low and 5% (45 cases); Young's modulus 18% low and 21% (29 cases); index 1% high and 3% (34 cases); dielectric constant κ 3% low and 37% (76 cases); Tauc gap 13% low and 23% (31 cases, and 1 with no value). Over amorphous materials of all sorts, they were 1% high and 2% for 50 bond lengths, and 1% high and 13% for 53 coordination numbers. No formation energy or thermal conductivity was compared.", "properties": {"density": {"bar": "met", "least_change_taken_as_resolved": "12%"}, "Young's modulus": {"bar": "missed, with an error in a change of 21% (23% among films), against a bar of 11% and 64% for predicting no change", "least_change_taken_as_resolved": "26%"}, "refractive index": {"bar": "missed, with an error in a change of 4.1% among films, against a bar of 3.5% and 19% for predicting no change", "least_change_taken_as_resolved": "7%"}, "dielectric constant κ": {"bar": "missed, with an error in a change of 37% (45% among films), against a bar of 15% and 90% for predicting no change", "least_change_taken_as_resolved": "57%"}, "Tauc gap": {"bar": "missed, with an error in a change of 23%, against a bar of 9% and 39% for predicting no change", "least_change_taken_as_resolved": "26%"}, "mean bond length": {"bar": "missed, with an error in a change of 2.7% among films, against a bar of 2% and 22% for predicting no change", "least_change_taken_as_resolved": "4%"}, "mean coordination number": {"bar": "missed, with an error in a change of 13% (15% among films), against a bar of 10% and 69% for predicting no change", "least_change_taken_as_resolved": "17%"}}}, "atoms_in_the_cell": {"Al": 15, "Hf": 25, "N": 25, "O": 35}, "density_g_per_cm3": 8.158, "youngs_modulus_gpa": 197.175, "mean_coordination": 5.475, "mean_bond_length_angstrom": 2.054, "formation_energy_ev_per_atom": -2.708, "static_dielectric_constant": 18.43, "refractive_index": 2.262, "tauc_gap_ev": 3.903, "bulk_modulus_gpa": 160.508, "shear_modulus_gpa": 76.114, "electronic_dielectric_constant": 4.887, "hse06_gap_between_levels_at_gamma_ev": 3.821, "failures": [], "structure_from_the_learned_potential": {"cubic_cell_side_angstrom": 10.544, "positions_angstrom": {"Al": [[3.656, 5.861, 0.911], [9.542, 7.146, 0.819], [8.904, 5.073, 2.553], [4.445, 5.245, 8.761], [3.353, 7.396, 3.656], [7.954, 1.172, 6.4], [2.249, 4.725, 3.601], [7.141, 1.001, 9.187], [0.325, 0.872, 5.684], [2.169, 7.934, 9.017], [10.096, 9.398, 8.099], [5.247, 9.84, 4.129], [10.076, 1.852, 8.456], [1.911, 5.925, 6.178], [9.383, 10.264, 0.353]], "Hf": [[9.115, 2.427, 2.799], [1.62, 0.973, 10.37], [4.725, 7.213, 6.44], [1.203, 4.121, 0.586], [10.412, 7.249, 4.314], [0.527, 9.823, 2.808], [3.42, 8.856, 1.014], [6.767, 8.204, 9.554], [10.192, 3.814, 5.824], [6.855, 5.061, 0.043], [2.313, 9.419, 5.724], [4.091, 10.226, 8.67], [5.903, 0.259, 1.333], [6.415, 7.461, 2.331], [6.059, 3.294, 2.528], [8.119, 10.402, 3.815], [2.132, 3.512, 7.997], [7.074, 3.795, 7.775], [4.264, 2.807, 10.513], [3.042, 1.406, 2.945], [5.067, 1.26, 6.333], [7.371, 5.538, 5.174], [4.373, 4.315, 5.582], [9.753, 6.175, 8.359], [7.7, 8.539, 6.471]], "N": [[5.082, 9.4, 10.491], [2.164, 2.471, 1.223], [0.695, 5.0, 7.31], [9.673, 0.662, 1.96], [9.616, 9.062, 4.093], [8.543, 7.982, 8.381], [7.584, 7.074, 0.634], [5.913, 5.294, 6.662], [0.592, 2.285, 6.904], [5.646, 3.885, 9.214], [9.271, 1.586, 4.904], [8.289, 2.06, 8.167], [4.345, 7.229, 2.095], [1.555, 0.323, 4.329], [5.855, 0.46, 8.044], [3.294, 5.859, 4.682], [10.343, 0.255, 9.411], [3.398, 5.519, 7.253], [6.684, 9.39, 2.768], [4.079, 8.568, 4.895], [6.792, 10.339, 5.391], [7.782, 3.932, 1.566], [3.229, 1.528, 9.266], [4.709, 1.946, 1.843], [3.01, 4.494, 9.863]], "O": [[2.284, 5.276, 1.945], [8.779, 10.196, 7.034], [1.318, 7.542, 5.747], [7.56, 6.15, 3.224], [8.159, 5.028, 9.085], [2.367, 9.544, 9.796], [1.707, 8.08, 3.184], [6.638, 2.542, 6.154], [3.323, 8.293, 7.706], [10.341, 5.936, 10.297], [10.131, 8.773, 0.946], [8.855, 4.219, 4.159], [0.543, 7.848, 8.449], [7.212, 1.575, 2.855], [0.814, 5.092, 4.64], [10.342, 3.872, 2.07], [4.244, 10.049, 2.516], [2.047, 10.423, 1.545], [3.423, 0.13, 6.798], [5.441, 6.498, 9.628], [2.8, 7.15, 10.466], [5.067, 4.66, 1.242], [3.729, 2.828, 6.776], [5.878, 4.307, 4.197], [0.633, 2.874, 9.508], [6.274, 1.738, 10.524], [4.545, 0.961, 4.424], [8.615, 4.658, 6.668], [7.685, 10.143, 10.316], [5.992, 8.266, 7.605], [9.956, 6.491, 2.431], [6.448, 7.398, 5.173], [0.674, 10.011, 6.786], [8.964, 6.947, 5.725], [3.005, 3.212, 4.012]]}}, "structure_relaxed_by_dft": {"cubic_cell_side_angstrom": 10.555, "positions_angstrom": {"Al": [[3.654, 5.862, 0.912], [9.565, 7.156, 0.819], [8.921, 5.085, 2.556], [4.428, 5.265, 8.798], [3.352, 7.405, 3.662], [7.955, 1.177, 6.409], [2.277, 4.737, 3.611], [7.144, 1.0, 9.186], [0.322, 0.873, 5.697], [2.163, 7.945, 9.037], [10.089, 9.404, 8.107], [5.255, 9.856, 4.115], [10.083, 1.858, 8.472], [1.923, 5.928, 6.186], [9.379, 10.276, 0.364]], "Hf": [[9.115, 2.441, 2.791], [1.609, 0.972, 10.384], [4.722, 7.216, 6.433], [1.211, 4.125, 0.583], [10.419, 7.243, 4.335], [0.529, 9.819, 2.799], [3.418, 8.866, 1.024], [6.76, 8.223, 9.569], [10.204, 3.816, 5.835], [6.856, 5.078, 0.047], [2.309, 9.436, 5.729], [4.082, 10.225, 8.676], [5.916, 0.265, 1.328], [6.424, 7.468, 2.356], [6.048, 3.292, 2.534], [8.141, 10.42, 3.812], [2.139, 3.49, 8.007], [7.071, 3.82, 7.788], [4.291, 2.798, 10.499], [3.039, 1.406, 2.934], [5.079, 1.229, 6.325], [7.402, 5.546, 5.183], [4.402, 4.309, 5.589], [9.757, 6.194, 8.342], [7.697, 8.555, 6.481]], "N": [[5.085, 9.405, 10.498], [2.136, 2.459, 1.24], [0.71, 4.997, 7.312], [9.666, 0.648, 1.985], [9.633, 9.062, 4.095], [8.554, 8.027, 8.402], [7.597, 7.089, 0.644], [5.945, 5.303, 6.649], [0.601, 2.277, 6.929], [5.643, 3.918, 9.229], [9.281, 1.605, 4.916], [8.289, 2.067, 8.164], [4.354, 7.231, 2.098], [1.553, 0.327, 4.33], [5.86, 0.436, 8.051], [3.317, 5.872, 4.7], [10.337, 0.259, 9.426], [3.421, 5.519, 7.254], [6.697, 9.403, 2.765], [4.089, 8.583, 4.896], [6.791, 10.353, 5.396], [7.777, 3.952, 1.584], [3.213, 1.529, 9.263], [4.708, 1.93, 1.818], [3.008, 4.505, 9.886]], "O": [[2.294, 5.271, 1.953], [8.79, 10.217, 7.025], [1.338, 7.545, 5.745], [7.607, 6.176, 3.24], [8.156, 5.054, 9.09], [2.367, 9.556, 9.815], [1.705, 8.083, 3.189], [6.619, 2.543, 6.178], [3.323, 8.299, 7.719], [10.338, 5.95, 10.292], [10.142, 8.789, 0.946], [8.892, 4.24, 4.167], [0.541, 7.852, 8.451], [7.22, 1.576, 2.829], [0.84, 5.085, 4.649], [10.339, 3.88, 2.055], [4.251, 10.059, 2.507], [2.046, 10.433, 1.551], [3.426, 0.134, 6.807], [5.431, 6.516, 9.675], [2.799, 7.159, 10.484], [5.075, 4.658, 1.256], [3.735, 2.831, 6.782], [5.909, 4.315, 4.201], [0.634, 2.871, 9.532], [6.259, 1.746, 10.507], [4.563, 0.968, 4.409], [8.634, 4.656, 6.681], [7.676, 10.169, 10.349], [6.002, 8.243, 7.618], [9.978, 6.501, 2.435], [6.467, 7.413, 5.164], [0.674, 10.011, 6.794], [8.995, 6.957, 5.78], [3.048, 3.222, 3.998]]}}, "run_times": ["melt and quench on the learned potential PET-MAD-S 1.6 (with VASP's single points, to correct its pressure), 6 runs (97 to 102 atoms): 3,727 to 9,077 s each on 4 vCPUs (AMD EPYC, Intel Xeon).", "r²SCAN+rVV10 relaxation in VASP, 6 runs (97 to 102 atoms): 206 to 553 s each on 16 vCPUs (AMD EPYC, Intel Xeon).", "r²SCAN response to a field in VASP, 4 runs (97 to 102 atoms): 1,085 to 1,887 s each on 16 vCPUs (AMD EPYC).", "r²SCAN+rVV10 force constants in VASP, 4 runs (97 to 102 atoms): 573 to 1,313 s each on 16 vCPUs (AMD EPYC, Intel Xeon).", "r²SCAN+rVV10 elastic constants in VASP, 6 runs (97 to 102 atoms): 691 to 1,344 s each on 16 vCPUs (AMD EPYC, Intel Xeon).", "HSE06 levels in VASP, 4 runs (97 to 102 atoms): 192 to 241 s each on 16 vCPUs (AMD EPYC, Intel Xeon).", "r²SCAN optical spectrum in VASP, 4 runs (97 to 102 atoms): 627 to 739 s each on 16 vCPUs (AMD EPYC)."]}